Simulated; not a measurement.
{"formula": "CrP3O9", "space_group": "P2_1/c", "property": "electronic permittivity and Born charges", "method": {"name": "HSE06 perturbation theory, with the ions held, on the structure from r²SCAN+U (U = 1 eV on Cr), in its magnetic order", "program": "dft", "known_error": "In our tests of HSE06 on 15 magnetic insulators, beside four in which it gave no value or didn't finish, the electronic permittivity was typically 6% from the measured one, and no crystal's mean error was much over 10%, except in two compounds of Eu, whose values were 20 and 51% too high."}, "notes": ["The indices and the reflectance, at normal incidence, hold well below the gap and above the vibrations, and the polarisability is by Clausius and Mossotti's relation. A single permittivity is a mean over directions, and the single index and the reflectance follow from the mean electronic permittivity. The principal indices are listed lowest first, and the birefringence is their spread.", "Tensors have x along a and y in the plane of a and b, and a Born tensor is that of the atom at its site's listed position, with a row for each direction of the field. An element's sites are numbered in the structure's order.", "The structure's stability wasn't tested in HSE06.", "The remaining notes are on the crystal's structure and ground state.", "In our tests on oxides, the gap in r²SCAN with a U missed measured ones by 0.5 eV on average, and was about as often too wide as too narrow.", "r²SCAN+U can choose the wrong magnetic order, or give one to a crystal that really has none."], "caution": "The crystal's structure or ground state is in some doubt; see the notes after the results.", "values": {"electronic_permittivity": 2.38, "refractive_index": 1.54, "principal_refractive_indices": [1.535, 1.536, 1.56], "birefringence": 0.026, "reflectance_below_the_gap": 0.046, "electronic_polarisability_Å3_per_formula_unit": 14.4, "electronic_permittivity_tensor": [[2.4, 0, -0.04], [0, 2.36, 0], [-0.04, 0, 2.39]], "born_charges_e": [{"site": "Cr", "mean": 3.47, "tensor": [[3.72, 0.35, -0.38], [0.44, 3.4, -0.23], [-0.22, 0.2, 3.29]]}, {"site": "P1", "mean": 3.81, "tensor": [[3.26, 0.04, 0.16], [-0.09, 4.04, 0.77], [-0.23, -0.33, 4.14]]}, {"site": "P2", "mean": 3.96, "tensor": [[3.23, -0.29, -0.1], [-0.14, 4.08, -0.62], [-0.15, 0.44, 4.58]]}, {"site": "P3", "mean": 3.72, "tensor": [[4.77, 0.48, 0.27], [0.39, 3.16, 0.06], [0.29, 0.3, 3.24]]}, {"site": "O1", "mean": -1.57, "tensor": [[-1.45, -0.77, -0.28], [-0.75, -2.13, -0.38], [-0.21, -0.21, -1.12]]}, {"site": "O2", "mean": -1.62, "tensor": [[-1.46, -0.12, 0.83], [-0.14, -0.97, 0.35], [0.85, 0.19, -2.43]]}, {"site": "O3", "mean": -1.89, "tensor": [[-0.79, 0.15, 0.25], [0.15, -2.04, -1.23], [0.31, -1.23, -2.86]]}, {"site": "O4", "mean": -1.58, "tensor": [[-0.87, -0.21, 0.25], [-0.25, -1.53, 0.51], [0.37, 0.84, -2.35]]}, {"site": "O5", "mean": -1.7, "tensor": [[-0.81, 0.23, -0.01], [0.09, -2.89, 0.92], [0.08, 0.66, -1.39]]}, {"site": "O6", "mean": -1.59, "tensor": [[-2.9, 0.31, -0.47], [0.22, -0.97, 0.08], [-0.46, 0.12, -0.89]]}, {"site": "O7", "mean": -1.69, "tensor": [[-1.86, -1.09, -0.1], [-0.96, -2.33, 0.16], [-0.15, -0.05, -0.88]]}, {"site": "O8", "mean": -1.61, "tensor": [[-2.94, 0.23, 0.52], [0.24, -0.81, 0.01], [0.43, 0.02, -1.07]]}, {"site": "O9", "mean": -1.72, "tensor": [[-1.9, 0.38, -0.93], [0.42, -1.0, 0.61], [-0.92, 0.47, -2.25]]}]}, "structure": {"cell": {"a": 6.249, "b": 15.288, "c": 8.342, "beta": 105.94}, "sites": [["Cr", "4e", 0.1181, 0.1371, 0.376], ["P", "4e", 0.1498, 0.0444, 0.7208], ["P", "4e", 0.2067, 0.1609, 0.0161], ["P", "4e", 0.4126, 0.6127, 0.208], ["O", "4e", 0.0531, 0.0111, 0.3397], ["O", "4e", 0.0666, 0.1533, 0.1339], ["O", "4e", 0.1621, 0.0744, 0.9051], ["O", "4e", 0.1729, 0.1221, 0.6193], ["O", "4e", 0.183, 0.2377, 0.9047], ["O", "4e", 0.1976, 0.6595, 0.1442], ["O", "4e", 0.3698, 0.5138, 0.2536], ["O", "4e", 0.4339, 0.1124, 0.4002], ["O", "4e", 0.4648, 0.1518, 0.113]], "relaxed_in": "r²SCAN+U (U = 1 eV on Cr)", "starting_structure": "a measured one from the Crystallography Open Database"}, "ground_state": {"method": "r²SCAN+U", "program": "dft", "energy_above_hull_meV_per_atom": 0, "magnetic_order": "antiferromagnetic", "kind_of_order_is_decided_in_this_method": false}, "notes_on_the_results": {"notes": ["The remaining notes are on the crystal's structure and ground state.", "The magnetic order is undecided, since the lowest states are too close to rank with confidence.", "The gap depends on the order: in r²SCAN+U and on the same k-points, another state, with a net moment of 3.0 μB per formula unit, has a gap that is 0.07 eV narrower."]}, "run_times": {"this_property": ["HSE06 single point (52 atoms, 6 k-points, spin-polarised): 95 s on 16 vCPUs (AMD EPYC).", "HSE06 DFPT permittivity and Born charges with their ground state (52 atoms, 6 k-points, spin-polarised): 52 min on 32 vCPUs (AMD EPYC).", "Together these used 28 vCPU-hours."]}}